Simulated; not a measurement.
{"formula": "LiBeBO3", "space_group": "P-1", "property": "spin–orbit splittings at the band edges", "method": {"name": "r²SCAN with spin–orbit coupling", "program": "dft", "known_error": "In our tests on 11 semiconductors with no atom heavier than tellurium, r²SCAN's split-off energies were typically 5% under the measured ones (in Carrier and Wei, arXiv:cond-mat/0403409), while its gaps are usually too narrow, and its spin splittings have had only one test against measurement (Sakano et al., arXiv:1205.3005)."}, "notes": ["The bands, and so the gap, were made self-consistent with spin–orbit coupling, with no atom moved.", "The crystal has an inversion, which with time reversal keeps every level twofold, so no band's spins are split.", "Coordinates of k are in the reciprocal axes of the conventional cell.", "The remaining notes are on the crystal's structure and ground state.", "The gap in r²SCAN is typically 20 to 30% too narrow, by our tests."], "structure": {"cell": {"a": 4.605, "b": 4.667, "c": 5.852, "alpha": 68.28, "beta": 72.18, "gamma": 61.13}, "sites": [["Li", "2i", 0.2439, 0.13, 0.1617], ["Be", "2i", 0.142, 0.2733, 0.6567], ["B", "2i", 0.4293, 0.5979, 0.7312], ["O", "2i", 0.1692, 0.9016, 0.7403], ["O", "2i", 0.2433, 0.4223, 0.3399], ["O", "2i", 0.3756, 0.3108, 0.7927]], "relaxed_in": "r²SCAN", "starting_structure": "a measured one from the Crystallography Open Database"}, "values": {"r²SCAN_gap_without_the_coupling_eV": 6.97, "r²SCAN_gap_with_the_coupling_eV": 6.97, "valence_top_at": "zone-boundary point k = (0.5, 0, 0.5)", "conduction_bottom_at": "Γ", "valence_spin_splitting_meV": 0, "valence_spin_splitting_coefficient_α_eV_Å": 0, "conduction_spin_splitting_meV": 0, "conduction_spin_splitting_coefficient_α_eV_Å": 0}, "ground_state": {"method": "r²SCAN", "program": "dft", "energy_above_hull_meV_per_atom": 10, "magnetic_order": "none"}, "notes_on_the_results": {"notes": ["Without the coupling, neither edge is a threefold level that lies clear of the other bands, so no split-off energy is given."]}, "run_times": {"this_property": ["r²SCAN+SOC single point with band energies (12 atoms, 100 k-points, with a search for the band edges): 94 s on 16 vCPUs (AMD EPYC)."]}}